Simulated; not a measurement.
{"formula": "LuYO2(O2)", "space_group": "Cm", "property": "band gap under pressure", "method": {"name": "r²SCAN, from cells of slightly less and more volume with the shape and atoms relaxed, at 0 K", "program": "dft", "known_error": "In our tests of r²SCAN on nine mostly stiff crystals without moments, the gap's dE/d ln V was on average 1.0 eV from the measured one and its dE/dP 7 meV per GPa, though a soft crystal's error per GPa can be many times that."}, "notes": ["The remaining notes are on the crystal's structure and ground state.", "The gap in r²SCAN is typically 20 to 30% too narrow, by our tests."], "caution": "Some of these results are doubtful; see the notes after them.", "structure": {"cell": {"a": 6.77, "b": 3.65, "c": 6.103, "beta": 96.04}, "sites": [["Lu", "2a", 0, 0, 0], ["Y", "2a", 0.3635, 0, 0.457], ["O", "2a", 0.0346, 0, 0.3693], ["O", "2a", 0.327, 0, 0.0773], ["O", "2a", 0.5872, 0, 0.7842], ["O", "2a", 0.7745, 0, 0.6817]], "relaxed_in": "r²SCAN", "starting_structure": "a calculated one from the Alexandria database"}, "values": {"gap_slope_with_pressure_meV_per_GPa": null, "gap_slope_with_log_volume_eV": null, "least_direct_gap_slope_with_log_volume_eV": -3.11, "hydrostatic_bulk_modulus_GPa": 164}, "ground_state": {"method": "r²SCAN", "program": "dft", "energy_above_hull_meV_per_atom": 17, "band_gap_eV": 4.37, "magnetic_order": "none"}, "notes_on_the_results": {"notes": ["With 2% less and more volume (steps of 0.02 in ln V), and the shape and atoms relaxed, the pressure changes by +3.42 and −3.15 GPa, which is a bulk modulus of 164 GPa. Each 1% of volume changes a by 0.32%, b by 0.27% and c by 0.40%, and the angles too.", "The r²SCAN gap changes by +41 meV when squeezed and by −61 meV when stretched. Those make no single slope, as the bottom of the conduction bands moves to another k-point when squeezed. The squeezed side alone gives a dE/d ln V of −2.07 eV and the stretched side −3.05, and neither counts as a result.", "The least direct gap changes by +63 meV when squeezed and by −62 meV when stretched, so its dE/d ln V is −3.11 eV and its dE/dP is 18.9 meV per GPa."]}, "run_times": {"this_property": ["r²SCAN relaxation in a fixed cell, 9 runs (6 atoms, 480 k-points): from 9 s (2 steps) to 18 s (5 steps) on 16 vCPUs, summing to 1.9 min.", "r²SCAN single point with band energies, 3 runs (6 atoms): from 9 s (128 k-points, bands at 81 k-points) to 11 s (120 k-points, bands at 92 k-points) on 4 vCPUs (AMD EPYC), summing to 30 s.", "Together these used 33 vCPU-minutes."]}}